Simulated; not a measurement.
{"formula": "Ta3Fe8Pt", "space_group": "R3m", "property": "magnetocrystalline anisotropy and orbital moments", "method": {"name": "r²SCAN with spin–orbit coupling, in the projected form, by second variation, summed by tetrahedra, without the spins' canting", "program": "dft", "known_error": "On 20 ferromagnetic metals in our tests, given their measured structures and orders, it had the measured easy direction for 16 and the anisotropy constant within a factor of two for 10, but another order can reverse its sign. r²SCAN has no unique form for spins that can tilt. On 60 random magnets with small cells, in the DFT code but with smearing, older PAW data and coarser k-meshes, the spin–orbit part in its multicollinear form, which we trust less, differed from the projected form's by a median of 21%, and had the other sign for 6."}, "notes": ["The anisotropy field is 2K/M, the magnetic hardness is √(K/μ₀M²), and the bound on the energy product is for a coercivity as large as that field.", "With so heavy an element, second variation can be a third off a self-consistent result.", "The anisotropy is for 0 K, and includes the dipolar energy. We haven't tested the orbital moments against measurements.", "An element's sites are numbered as they come in the structure.", "The remaining notes are on the crystal's structure and ground state.", "r²SCAN puts the magnetic metals Cr, Fe and Co too low in energy beside many of their compounds, so one that has been made can seem unstable, most of all where that element is among its competing phases.", "r²SCAN can give a metal moments that are too large, or that the real one lacks, and can choose the wrong order."], "structure": {"cell": {"a": 4.814, "c": 23.626}, "sites": [["Ta", "3a", 0, 0, 0], ["Ta", "3a", 0, 0, 0.1268], ["Ta", "3a", 0, 0, 0.5074], ["Fe", "3a", 0, 0, 0.3157], ["Fe", "3a", 0, 0, 0.8146], ["Fe", "9b", 0.1651, 0.8349, 0.3988], ["Fe", "9b", 0.1673, 0.8327, 0.8982], ["Pt", "3a", 0, 0, 0.629]], "relaxed_in": "r²SCAN", "starting_structure": "a guess, made by putting other elements into another crystal's structure, and relaxing or resizing it with learned potentials"}, "values": {"anisotropy_constant_MJ_per_m3": 1.05, "anisotropy_energy_meV_per_magnetic_atom": 0.13, "easy_axis": "c", "direction_is_clear_of_the_k_point_error": true, "anisotropy_field_T": 2.2, "magnetic_hardness_parameter": 0.94, "bound_on_the_energy_product_kJ_per_m3": 296, "spin_magnetisation_T": 1.22, "orbital_moments_μB": {"spins along c": {"Ta1": -0.044, "Ta2": -0.017, "Ta3": -0.036, "Fe1": 0.073, "Fe2": 0.08, "Fe3": 0.072, "Fe4": 0.065, "Pt": 0.087}, "spins along a": {"Ta1": -0.066, "Ta2": -0.02, "Ta3": -0.039, "Fe1": 0.073, "Fe2": 0.057, "Fe3": 0.073, "Fe4": 0.081, "Pt": 0.098}}}, "ground_state": {"method": "r²SCAN", "program": "dft", "energy_above_hull_meV_per_atom": 12, "magnetic_order": "ferrimagnetic"}, "notes_on_the_results": {"notes": ["Spin–orbit coupling is added to the collinear state by second variation. In r²SCAN the spin moments within atomic spheres are Ta1 −0.57, Ta2 −0.43, Ta3 −0.47, Fe1 2.45, Fe2 2.49, Fe3 2.35, Fe4 2.44, Pt 0.21 μB. The magnetic atoms are taken to be those of Fe1, Fe2, Fe3 and Fe4.", "The easy axis is c. Spins at right angles to it, along a, cost 0.129 meV per magnetic atom more, so K = 1.05 MJ/m³, to within about 0.11 from the k-points and how they are summed.", "In meV per magnetic atom, the energy along a less that along c is made of +0.101 from spin–orbit coupling in second variation with smearing, +0.027 from removing the smearing and +0.000 from the dipolar fields between the atoms (without a sample's shape). Half the change in each element's spin–orbit energy is Ta +0.165, Fe +0.007, Pt −0.064. That splits what two elements cause together equally between them, and would add up to the first part if second order were exact.", "Orbital moments are means over a site's atoms, projected on orthogonalised (Löwdin) atomic orbitals, in second variation, and positive where parallel to the atom's spin.", "The dipolar part is summed over the spin density of the run without spin–orbit coupling. It leaves out each atom's field on itself, taking an atom to be all the points that lie nearest to it.", "In its projected form, r²SCAN sees the spin density only along the direction that is being tested, so a tilt of the spins away from that direction has no exchange field. Symmetry lets the spins cant when they lie along some of these directions. The projected form leaves out the energy of that canting, which can exceed the whole anisotropy, and reverse its sign.", "The finest k-mesh has 6,912 points. The directions' energies are summed on it by tetrahedra, which have no smearing but converge more slowly with the k-mesh. The density, the spin and orbital moments and the elements' shares have a Gaussian smearing of 0.1 eV. The PAW data and the cutoff, of 627 eV, are the defaults of the DFT code."]}, "run_times": {"this_property": ["r²SCAN single point (12 atoms, 256 k-points, spin-polarised): 34 s on 8 vCPUs (Intel Xeon).", "NumPy and SciPy, dipolar sum over the spin density: 5 s on 8 vCPUs (Intel Xeon).", "r²SCAN single point with force-theorem magnetic anisotropy, continued from the converged state, 2 runs (12 atoms, 256 k-points, spin-polarised): 6.2 min (2,048-point k-mesh for the non-self-consistent bands) and 18 min (6,912-point k-mesh for the non-self-consistent bands) on 8 vCPUs (Intel Xeon).", "Together these used 3.3 vCPU-hours."]}}